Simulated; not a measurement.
{"formula": "Hf4NiSi", "space_group": "P4/mcc", "property": "relaxed structure and formation energy", "method": {"name": "r²SCAN", "program": "dft", "known_error": "On alloys and other crystals with few anions or none in our tests, it missed measured formation enthalpies by 0.05 eV per atom and volumes by 1.5% on average. Its competing phases and elements may have used any of our builds. Put on one zero, their energies agreed within 0.13 meV per atom in nine of ten, but about one magnetic run in fifty ended in another state."}, "notes": ["A learned potential took the relaxation's first steps, and DFT finished it. No distortion of lower symmetry was looked for, except any that an order of spins or orbitals brings, so the crystal may be unstable against one.", "The values with spin–orbit coupling rest on a further run, with no atom moved and the spins started along c. All the others leave it out.", "The hull is built from a list of measured and predicted phases of these elements, in the same method. Most of those were relaxed by a learned potential and then loosely by DFT, which in a few left the potential's cell as it was.", "In our tests the cohesive energies of 22 transition metals missed by 0.4 eV per atom on average, and a compound carries its elements' errors in proportion.", "The states at the Fermi level are averaged over about 0.1 eV.", "The formation energy is relative to hcp Hf, ferromagnetic fcc Ni and diamond Si.", "Our list of phases has no other structure of this formula, so none was compared."], "caution": "Some of these results are doubtful; see the notes after them.", "values": {"formation_energy_eV_per_atom": -0.522, "energy_above_hull_meV_per_atom": 40, "cohesive_energy_eV_per_atom": 6.32, "band_gap_eV": 0.0, "states_at_fermi_level_per_eV_per_atom": 0.73, "unenhanced_sommerfeld_coefficient_mJ_per_K2_per_mol_of_atoms": 1.72, "density_g_per_cm3": 12.16, "volume_Å3_per_atom": 18.22, "magnetic_order": "ferromagnetic", "kind_of_order_is_decided_in_this_method": false, "net_moment_μB_per_formula_unit": 0.43, "formation_energy_with_spin_orbit_eV_per_atom": -0.527, "band_gap_with_spin_orbit_eV": 0.0, "states_at_fermi_level_with_spin_orbit_per_eV_per_atom": 0.8, "dimensions_of_bonding": 3, "is_polar": false, "nearest_neighbours_Å": {"Ni–Ni": 2.6, "Si–Si": 2.6, "Hf–Ni": 2.73}, "neighbours": {"Hf": "2 Ni at 2.73 Å, 2 Si at 2.80 Å and 11 Hf at 2.94 to 3.50 Å", "Ni": "2 Ni at 2.60 Å and 8 Hf at 2.73 Å", "Si": "2 Si at 2.60 Å and 8 Hf at 2.80 Å"}, "lowest_mixture_of_other_formulas": [{"formula": "Hf2Si", "space_group": "I4/mcm", "share_of_atoms": 0.5, "formation_energy_eV_per_atom": -0.789, "structure_is_from": "the Materials Project"}, {"formula": "HfNi", "space_group": "Cmcm", "share_of_atoms": 0.333, "formation_energy_eV_per_atom": -0.5, "structure_is_from": "the Materials Project"}, {"formula": "Hf", "share_of_atoms": 0.167}], "energy_above_that_mixture_meV_per_atom": 40}, "structure": {"cell": {"a": 6.48, "c": 5.207}, "sites": [["Hf", "8m", 0.1555, 0.3352, 0], ["Ni", "2a", 0, 0, 0.25], ["Si", "2c", 0.5, 0.5, 0.25]], "relaxed_in": "r²SCAN", "before_relaxation": {"source": "a calculated one from the Alexandria database", "space_group": "P4/mcc", "cell": {"a": 6.531, "c": 5.181}, "sites": [["Hf", "8m", 0.1546, 0.3364, 0], ["Ni", "2a", 0, 0, 0.25], ["Si", "2c", 0.5, 0.5, 0.25]]}}, "notes_on_the_results": {"notes": ["The relaxed crystal is itself among the listed phases, one from Alexandria.", "The magnetic order is undecided, since a rougher run with opposed spins, which are slight within the atomic spheres, ended near or below parallel spins and wasn't followed up. DFT often gives a metal weak moments that the real one lacks, so this one's may not be real."]}, "run_times": {"relaxation_and_ground_state": ["The learned potential PET-OMat, first guess at the structure, which DFT may not use (12 atoms): 8 s on 4 vCPUs (AMD EPYC).", "r²SCAN single point, 11 runs: from 11 s (12 atoms, 48 k-points, spin-polarised) to 2.3 min (12 atoms, 144 k-points, spin-polarised, light settings) on 4 vCPUs, summing to 11 min.", "r²SCAN relaxation (12 atoms, 160 k-points, spin-polarised, 5 steps): 46 s on 4 vCPUs (Intel Xeon 6975P-C).", "r²SCAN single point with band energies (12 atoms, 384 k-points, bands at 118 k-points, spin-polarised): 67 s on 4 vCPUs (AMD EPYC 9R45).", "r²SCAN single point with density of states (12 atoms, 108 k-points, 864-point k-mesh for the density of states, spin-polarised): 55 s on 4 vCPUs (Intel Xeon Platinum 8488C).", "r²SCAN+SOC single point with density of states (12 atoms, 108 k-points, 864-point k-mesh for the density of states): 27 min on 4 vCPUs (Intel Xeon Platinum 8259CL).", "Together these used 2.8 vCPU-hours."]}}